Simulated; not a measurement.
{"formula": "WMnFeGa", "space_group": "F-43m", "property": "relaxed structure and formation energy", "method": {"name": "r²SCAN", "program": "our DFT code", "known_error": "On magnetic metals in our tests, it missed measured formation enthalpies by 0.08 eV per atom and volumes by 2% on average. Its competing phases and elements may have used any of our builds. Put on one zero, their energies agreed within 0.13 meV per atom in nine of ten, but about one magnetic run in fifty ended in another state."}, "notes": ["A learned potential took the relaxation's first steps, and DFT finished it. No distortion of lower symmetry was looked for, except any that an order of spins or orbitals brings, so the crystal may be unstable against one.", "The values with spin–orbit coupling rest on a further run, with no atom moved and the spins started along c. All the others leave it out. In our tests on six compounds, our DFT code and VASP differed by 0.01 eV per atom on average in the coupling's effect on the formation energy.", "The hull is built from a list of measured and predicted phases of these elements, in the same method. Most of those were relaxed by a learned potential and then loosely by DFT, which in a few left the potential's cell as it was.", "In our tests the cohesive energies of 22 transition metals missed by 0.4 eV per atom on average, and a compound carries its elements' errors in proportion.", "The states at the Fermi level are averaged over about 0.1 eV.", "Our list of phases has no other structure of this formula, so none was compared.", "r²SCAN puts the magnetic metals Cr, Fe and Co too low in energy beside many of their compounds, so one that has been made can seem unstable, most of all where that element is among its competing phases. In our tests, the formation energies of CoSb, Co₂P, Zr₂Co, HfCo₂, FeGe, FeSi and Cr₃Si lay about 0.1 to 0.2 eV per atom above measured ones, but those of Pt's alloys with Cr or Fe (CrPt₃, FePt, FePt₃ and Fe₃Pt) lay about as far below.", "r²SCAN can give a metal moments that are too large, or that the real one lacks, and can choose the wrong order."], "caution": "Some of these results are doubtful; see the notes after them.", "values": {"formation_energy_eV_per_atom": 0.026, "energy_above_hull_meV_per_atom": 156, "cohesive_energy_eV_per_atom": 4.65, "band_gap_eV": 0.0, "states_at_fermi_level_per_eV_per_atom": 0.27, "unenhanced_sommerfeld_coefficient_mJ_per_K2_per_mol_of_atoms": 0.64, "density_g_per_cm3": 11.4, "volume_Å3_per_atom": 13.27, "magnetic_order": "antiferromagnetic", "kind_of_order_is_decided_in_this_method": true, "net_moment_μB_per_formula_unit": 0.0, "formation_energy_with_spin_orbit_eV_per_atom": 0.037, "band_gap_with_spin_orbit_eV": 0.0, "states_at_fermi_level_with_spin_orbit_per_eV_per_atom": 0.28, "dimensions_of_bonding": 3, "is_polar": false, "nearest_neighbours_Å": {"Mn–Ga": 2.58, "W–Fe": 2.58, "W–Mn": 2.58}, "neighbours": {"W": "4 Mn at 2.58 Å, 4 Fe at 2.58 Å and 6 Ga at 2.98 Å", "Mn": "4 W at 2.58 Å, 4 Ga at 2.58 Å and 6 Fe at 2.98 Å", "Fe": "4 W at 2.58 Å, 4 Ga at 2.58 Å and 6 Mn at 2.98 Å", "Ga": "4 Mn at 2.58 Å, 4 Fe at 2.58 Å and 6 W at 2.98 Å"}, "lowest_mixture_of_other_formulas": [{"formula": "Fe3Ga", "space_group": "Pm-3m", "share_of_atoms": 0.333, "formation_energy_eV_per_atom": -0.126, "structure_is_from": "the Materials Project"}, {"formula": "MnGa", "space_group": "P4/mmm", "share_of_atoms": 0.25, "formation_energy_eV_per_atom": -0.236, "structure_is_from": "the Materials Project"}, {"formula": "W", "share_of_atoms": 0.25}, {"formula": "Mn3Ga", "space_group": "I4/mmm", "share_of_atoms": 0.167, "formation_energy_eV_per_atom": -0.172, "structure_is_from": "the Materials Project"}], "energy_above_that_mixture_meV_per_atom": 156}, "structure": {"cell": {"a": 5.966}, "sites": [["W", "4a", 0, 0, 0], ["Mn", "4c", 0.25, 0.25, 0.25], ["Fe", "4d", 0.75, 0.75, 0.75], ["Ga", "4b", 0.5, 0.5, 0.5]], "relaxed_in": "r²SCAN", "before_relaxation": {"source": "a calculated one from the Open Quantum Materials Database", "space_group": "F-43m", "cell": {"a": 5.867}, "sites": [["W", "4a", 0, 0, 0], ["Mn", "4c", 0.25, 0.25, 0.25], ["Fe", "4d", 0.75, 0.75, 0.75], ["Ga", "4b", 0.5, 0.5, 0.5]]}}, "notes_on_the_results": {"notes": ["The formation energy is relative to bcc W, antiferromagnetic δ-Mn (lower in r²SCAN than its usual form), ferromagnetic bcc Fe and α-Ga.", "In its magnetic order, a distortion strains the crystal by up to 0.5%, which is averaged out in the structure that is given.", "Its electrons could fill whole bands, but these overlap the next by at least 1.03 eV."]}, "run_times": {"relaxation_and_ground_state": ["The learned potential PET-OMat, first guess at the structure, which DFT may not use (4 atoms): 8 s on 4 vCPUs (AMD EPYC).", "Our DFT code, r²SCAN single point, 2 runs (4 atoms, spin-polarised): 15 s (6×6×6 k-mesh) and 16 s (9×9×9 k-mesh, light settings) on 4 vCPUs (Intel Xeon).", "Our DFT code, r²SCAN relaxation (4 atoms, 9×9×9 k-mesh, spin-polarised, 5 steps): 19 s on 4 vCPUs (Intel Xeon).", "Our DFT code, r²SCAN relaxation, 3 runs (spin-polarised): from 10 s (8 atoms, 360 k-points, 6 steps) to 15 s (8 atoms, 392 k-points, 6 steps) on 16 vCPUs, summing to 39 s.", "Our DFT code, r²SCAN single point, 11 runs (spin-polarised): from 9 s (4 atoms, 9×9×9 k-mesh, light settings) to 65 s (8 atoms, 810 k-points) on 4 vCPUs (Intel Xeon), summing to 5.8 min.", "Our DFT code, r²SCAN single point with band energies (8 atoms, 810 k-points, bands at 207 k-points, spin-polarised): 19 s on 16 vCPUs (Intel Xeon).", "Our DFT code, r²SCAN single point with density of states (8 atoms, 245 k-points, 1,960-point k-mesh for the density of states, spin-polarised): 29 s on 16 vCPUs (Intel Xeon).", "Our DFT code, r²SCAN+SOC single point with density of states (8 atoms, 245 k-points, 1,960-point k-mesh for the density of states): 25 s on 16 vCPUs (Intel Xeon).", "Together these used 57 vCPU-minutes."]}}